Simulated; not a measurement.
{"formula": "CsCuZrS3", "space_group": "Cmcm", "property": "relaxed structure and ground state", "method": {"name": "r²SCAN", "program": "ABINIT 10.8.3", "in_general": "The crystal is relaxed with density functional theory in ABINIT, a plane-wave PAW code, using r²SCAN, a meta-GGA functional, with spin. DFT starts from a learned potential's guess (PET-MAD or PET-OMat) where that lies near the starting structure, and from the starting structure too where the guess goes far. A few collinear magnetic orders are tried wherever a moment survives, and the relaxation keeps the starting symmetry unless such an order lowers it. All this is at 0 K, for perfectly ordered crystals, without zero-point energy, spin–orbit coupling, a Hubbard U or long-range dispersion forces. ABINIT's PAW files are the JTH set, which was made with PBE."}, "values": {"volume_Å3_per_atom": 24.23, "density_g_per_cm3": 4.38, "formation_energy_eV_per_atom": -1.507, "band_gap_eV": 0.87, "least_direct_gap_eV": 0.87, "magnetic_order": "none"}, "structure": {"cell": {"a": 3.792, "b": 15.552, "c": 9.861}, "sites": [["Cs", "4c", 0, 0.2579, 0.25], ["Cu", "4c", 0, 0.5336, 0.25], ["Zr", "4a", 0, 0, 0], ["S", "4c", 0, 0.946, 0.25], ["S", "8f", 0, 0.3904, 0.5519]], "relaxed_in": "r²SCAN", "starting_structure": "a calculated one from the Alexandria database", "before_relaxation": {"space_group": "Cmcm", "cell": {"a": 3.808, "b": 15.649, "c": 9.885}, "sites": [["Cs", "4c", 0, 0.2571, 0.25], ["Cu", "4c", 0, 0.532, 0.25], ["Zr", "4a", 0, 0, 0], ["S", "4c", 0, 0.9441, 0.25], ["S", "8f", 0, 0.3905, 0.5526]]}}, "notes_on_the_results": {"notes": ["Relaxed CsCuZrS₃: space group Cmcm, 12 atoms in the primitive cell, 24.23 Å³ per atom, 4.38 g/cm³", "Neighbours: Cs has 8 S (2 at 3.49, 4 at 3.57 and 2 at 3.62 Å). Cu has 4 S (2 at 2.28 and 2 at 2.33 Å) and 4 Zr at 3.15 Å [CuS₄ tetrahedron, angles 108 to 118°]. Zr has 6 S at 2.60 Å and 4 Cu at 3.15 Å [ZrS₆ octahedron, angles 86 to 94°]. S1 has 2 Cu at 2.33 Å (109° apart), 2 Zr at 2.60 Å and 2 Cs at 3.49 Å. S2 has 1 Cu at 2.28 Å, 2 Zr at 2.60 Å and 3 Cs (2 at 3.57 and 1 at 3.62 Å). The shortest Cs–Cs distance is 3.79 Å, Cu–Cu 3.79 Å, Zr–Zr 3.79 Å and Cs–Cu 3.97 Å.", "Formation energy: −1.507 eV per atom, from bcc Cs (space group Im-3m), fcc Cu (space group Fm-3m), ω-Zr (space group P6/mmm, lower in r²SCAN than its usual form) and orthorhombic S₈ (space group Fddd).", "Magnetism: no moments survive from a start with parallel spins.", "Band gap (r²SCAN): 0.87 eV, direct, at Γ."]}, "run_times": {"this_calculation": ["The learned potential PET-MAD, first guess at the structure, which DFT may not use (12 atoms): 10 s on 4 vCPUs (Intel Xeon).", "ABINIT, r²SCAN single point, 3 runs (12 atoms): from 9.4 min (81 k-points) to 11 min (20 k-points, spin-polarised, light settings) on 16 vCPUs (AMD EPYC), summing to 32 min.", "The learned potential PET-OMat, finite-difference Hessian to precondition DFT's relaxation (12 atoms): 10 s on 4 vCPUs (AMD EPYC).", "ABINIT, r²SCAN relaxation (12 atoms, 48 k-points, 3 steps): 25 min on 16 vCPUs (AMD EPYC).", "ABINIT, r²SCAN single point with band energies (12 atoms, 80 k-points, bands at 107 k-points): 21 min on 16 vCPUs (AMD EPYC).", "Together these used 21 vCPU-hours."]}}